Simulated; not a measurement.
{"material": "amorphous BaTiO₃", "nominal_atomic_percent": {"Ba": 20.0, "O": 60.0, "Ti": 20.0}, "how_its_cells_were_made": "The learned potential PET-MAD-S 1.6 cooled 6 melts of about 100 atoms (starting temperature 3800 to 4300 K) at 83 to 94 K/ps, with its pressure corrected to DFT's, to 45% of their starting temperature, and then to 300 K in a few ps. VASP, in r²SCAN+rVV10 without spin, then relaxed each glass's atoms and volume at 0 K. Springs kept the hot anions from pairing. So fast a quench leaves more disorder than a real glass has, and the composition may really crystallise or unmix.", "cell": "Number 5 of 6. One cell's values scatter about the glass's.", "atoms_in_the_cell": {"Ba": 20, "O": 60, "Ti": 20}, "structure": {"method": "A learned potential's quench, last relaxed in r²SCAN+rVV10 by our DFT code.", "cubic_cell_side_angstrom": 11.899, "positions_angstrom": {"Ba": [[6.77, 0.72, 7.73], [9.8, 11.0, 9.94], [8.14, 4.47, 8.72], [0.66, 11.13, 6.7], [10.97, 4.19, 4.48], [4.28, 0.72, 3.68], [10.55, 7.42, 10.25], [4.14, 5.92, 10.75], [2.29, 1.41, 10.31], [10.45, 2.68, 11.28], [5.63, 7.37, 2.82], [8.23, 1.62, 1.89], [9.95, 6.39, 1.76], [2.69, 7.29, 6.78], [0.87, 4.62, 8.6], [6.68, 3.91, 5.08], [6.97, 8.21, 7.95], [0.95, 1.98, 2.62], [2.12, 8.93, 11.79], [5.33, 11.1, 0.25]], "O": [[0.61, 0.8, 0.32], [7.81, 1.03, 4.94], [9.07, 10.8, 4.23], [8.27, 8.8, 10.51], [0.39, 8.71, 5.8], [11.63, 9.94, 11.75], [10.28, 1.7, 3.57], [3.6, 5.23, 8.13], [1.56, 3.83, 4.57], [1.3, 3.85, 11.04], [9.05, 4.49, 6.01], [9.15, 5.3, 11.2], [3.3, 10.88, 10.36], [10.45, 0.75, 6.35], [3.41, 2.9, 2.8], [5.68, 4.43, 0.44], [6.12, 2.52, 2.92], [1.44, 8.51, 3.14], [3.13, 10.67, 1.94], [3.86, 3.6, 5.61], [3.57, 8.17, 9.39], [9.88, 0.14, 0.55], [9.53, 6.74, 7.82], [11.45, 4.03, 1.41], [2.25, 4.97, 1.88], [10.82, 9.38, 8.19], [5.7, 11.29, 5.44], [2.82, 2.44, 7.78], [7.05, 9.25, 3.97], [6.54, 11.6, 2.64], [0.47, 11.2, 2.74], [5.99, 3.15, 7.47], [8.97, 8.56, 6.11], [5.54, 8.58, 11.79], [3.01, 6.29, 4.23], [7.1, 6.16, 6.56], [0.27, 2.85, 6.72], [3.33, 7.39, 1.52], [11.81, 0.87, 8.96], [4.81, 1.9, 0.59], [8.39, 4.23, 1.77], [5.34, 10.32, 8.0], [0.28, 6.32, 3.21], [10.39, 8.55, 3.34], [0.37, 7.06, 8.14], [10.59, 3.5, 8.88], [6.07, 0.9, 10.29], [4.53, 3.31, 9.84], [3.01, 10.47, 4.77], [7.56, 3.08, 11.2], [8.41, 6.83, 4.14], [7.44, 6.72, 0.91], [4.99, 4.87, 3.22], [4.84, 8.5, 5.9], [10.83, 6.67, 5.46], [1.96, 1.14, 5.14], [6.57, 6.47, 10.06], [9.08, 1.29, 8.65], [0.5, 6.55, 0.09], [2.86, 10.03, 7.41]], "Ti": [[0.92, 4.86, 0.6], [5.76, 2.49, 11.02], [2.16, 6.7, 2.66], [4.37, 10.12, 6.14], [5.02, 3.45, 1.94], [7.66, 4.8, 0.28], [3.3, 4.37, 4.05], [1.95, 2.64, 6.02], [8.81, 6.28, 6.06], [7.14, 11.1, 4.2], [8.77, 8.64, 4.36], [7.02, 7.72, 11.3], [2.0, 10.25, 3.22], [11.03, 7.92, 7.15], [4.28, 3.58, 7.97], [9.57, 0.62, 4.8], [3.82, 9.87, 8.97], [11.74, 7.79, 4.25], [10.69, 1.88, 7.99], [11.5, 11.35, 0.95]]}}, "density": {"method": "The volume that VASP's r²SCAN+rVV10 gave after the learned potential's quench.", "known_error": "It was 4% from the measured density (root mean square) in 45 oxide glasses and dense films.", "g_per_cm3": 4.6}, "thermal_conductivity": {"method": "Calculated by the harmonic theory of Allen and Feldman, in r²SCAN+rVV10 without spin, by our plane-wave PAW DFT code. That relaxed the cell's atoms again at its volume, to 0.003 eV/Å, and found its force constants by perturbation theory, at 500 eV and Γ. They were interpolated to 4×4×4 wavevectors, with the long-ranged forces of the Born charges. A mode's diffusivity sums its couplings to the others by the heat flux, and we gave that sum's delta function a Gaussian's standard deviation of 0.92 meV, which is four spacings of the lower half of the modes. The modes have Bose–Einstein statistics, and the structure is frozen at every temperature. Anharmonicity, the long free paths of sound waves, any electrons' heat and a film's interfaces are left out.", "known_error": "It usually reads low, and it failed its check on films. For about 55 bulk oxide glasses at room temperature, it gave a median 0.8 of the measured value, and 0.65 to 1.1 for eight in ten. About a quarter of those were measured as diffusivities, which we multiplied by our own heat capacities. For 19 oxide and nitride films the median was 0.8 too, but that range was 0.5 to 1.6, and it predicted the changes between one laboratory's films no better than assuming none. In–Zn and In–Ga–Zn oxides read 0.45 to 0.75, and no oxide of Hf or Zr could be checked. Other temperatures are nearly unchecked, and the cold values can be much lower still, as Si₃N₄'s was at 100 K.", "at_300_k_w_per_m_k": 0.508, "along_x_y_and_z_at_300_k_w_per_m_k": [0.527, 0.487, 0.51], "by_temperature_w_per_m_k": {"100 K": 0.307, "150 K": 0.383, "200 K": 0.438, "250 K": 0.478, "300 K": 0.508, "400 K": 0.547, "500 K": 0.57, "600 K": 0.584}}, "dielectric_response": {"method": "Perturbation theory in r²SCAN+rVV10 by our DFT code, on a shifted 2×2×2 mesh, with the ions' part from the harmonic modes at Γ. One soft mode can dominate that part in a cell.", "known_error": "These weren't themselves checked against measurements. In 356 oxide cells both constants were a median 2% above those of a method in VASP, whose static constant erred by about 25% against measured oxides. That one was 1.6 to 1.8 times too high for five of nine films with much La or Zr, and only 0.4 to 0.6 of the four highest measured constants, those of Nb₂O₅, SrTa₂O₆, LaLuO₃ and a bismuth borate.", "electronic_dielectric_constant": 3.68, "static_dielectric_constant": 15.9, "mean_born_charges_e": {"Ba": 2.78, "O": -2.22, "Ti": 3.89}}, "run_times": ["r²SCAN+rVV10 relaxation, perturbation theory with a field and Allen–Feldman sums in our DFT code (100 atoms): 767 s on 16 vCPUs (AMD EPYC)."]}